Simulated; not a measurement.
{"fragment": "CH3CHCHN(CH3)CH3", "formula": "C5H11N", "face": "NiSi(010)", "about": "Part of a network of reactions for the thermal atomic layer deposition of NiSi on itself. The slab was cut from the crystal at rev-vdW-DF2's lattice (a = 5.156, b = 3.364, c = 5.600 Å), and is 6.7 Å thick, with its lowest 40% of atoms held and Ni and Si outermost. In rev-vdW-DF2 its surface energy is 16% above that of the lowest face that was tried, (111), at chemical potentials midway between those of the film's equilibria with its two neighbouring solids. In rev-vdW-DF2's tests of this slab with Cl, CO and an adatom, a finer k-mesh than the energies' moved an energy of adsorption by up to 0.01 eV (0.9%), a wider cell (where the site was the same) by 0.05 eV (3.9%), and more held layers by 0.03 eV (2.3%), where the percentages are of those energies' mean size. Large adsorbates in the wide cell also shift the top atoms sideways, by up to 0.5 Å, which those tests don't cover. ", "method": "Plane-wave PAW DFT. rev-vdW-DF2 made the structures and vibrations, from starts that learned potentials proposed, and r²SCAN+rVV10, optB88-vdW and RPBE are single points on those structures. optB88-vdW is close kin to rev-vdW-DF2, so their agreement shows little, and RPBE has no dispersion, so it binds large fragments too weakly. A star marks what is adsorbed. Each fragment is alone in its cell on a clean face, where a film that grows is crowded and rough. Energies are electronic, with no zero-point energy unless they say so. The slab is Ni40Si40, with its lowest 32 atoms held, in a cell of 1.16 nm² by 25 Å, with a dipole correction. Its k-mesh is 2×2 shifted for structures and 3×3 shifted for energies, which are extrapolated from a Gaussian smearing of 0.2 eV. Each energy had a search for lower electronic states. rev-vdW-DF2's also tested for a magnet, and the other methods have spin only where it found one. Free molecules and solids were relaxed in rev-vdW-DF2 too, in cells and meshes of their own, and each method has one cutoff for them and the slab. Atoms count as bonded within 1.22 times the sum of their covalent radii plus 0.1 Å, and hollows of different stacking aren't told apart. Wavenumbers are with the slab held still, so by the reduced mass the stretch of a bond to one of its atoms is too low, by up to about half where that atom is much the lighter.", "search": "The learned potential PET-MAD relaxed 112 starts, which were made by docking it at random sites. It then tried 96 changes to the lowest. Another learned potential relaxed 144 more starts. DFT relaxed 5 of the proposed structures.", "known_errors": ["Against 9 binding energies of H, O and small molecules on Ru, Rh and Ir, derived from measurements, the mean absolute error was 0.33 eV (29% of the mean size) in rev-vdW-DF2, 0.49 (43%) in r²SCAN+rVV10, 0.33 (29%) in optB88-vdW and 0.29 (25%) in RPBE. In rev-vdW-DF2, all of them were too strong. RPBE's error is mostly that of NH₃ and two alkanes, which it binds too weakly or not at all. In rev-vdW-DF2, 7 differences between them of over 0.2 eV (0.61 on average) were 25% off, and 100% had the right sign. So rev-vdW-DF2 missed our pass mark (0.2 eV and 25%, with differences under 50% off and 85% right in sign). Trends between faces are barely tested. No measured case had a halogen, a precursor or a large ligand, or was on Mo or a compound.", "A random 75 early fragments were searched again, about three times as hard and from another seed. In rev-vdW-DF2 that found a state over 0.1 eV lower (3% of a mean formation energy) in 6 of them, by at most 0.8 eV. The larger ones among them had had about 50 to 65 starts on PET-MAD, where later ones have 112."], "adsorption_energy_eV": {"reaction": "CH3CHCHN(CH3)CH3(g) → CH3CHCHN(CH3)CH3*", "rev-vdW-DF2": -1.96, "r²SCAN+rVV10": -2.39, "optB88-vdW": -1.97, "RPBE": -0.42, "range": "1.97 eV, 117% of their mean size (0.43 eV without RPBE)", "signs": "agree"}, "formation_energy_eV": {"reaction": "5 CH4(g) + NH3(g) → CH3CHCHN(CH3)CH3* + 6 H2(g)", "rev-vdW-DF2": 3.03, "r²SCAN+rVV10": 3.26, "optB88-vdW": 2.99, "RPBE": 5.36, "range": "2.37 eV, 65% of their mean size (0.27 eV without RPBE)", "signs": "agree"}, "desorption": {"about": "Whole, by detailed balance with an ideal gas, assuming that every collision sticks with no barrier, on 15 sites a nm². It may react sooner. The adsorbate's atoms vibrate harmonically on a rigid slab, with imaginary modes and those under 50 cm⁻¹ raised to that, which understates the entropy of what is loosely bound.", "°C": [200, 300, 400], "rev-vdW-DF2_zero_point_change_on_adsorbing_eV": 0.06, "free_energy_of_adsorption_at_10_Pa_eV": {"rev-vdW-DF2": [-0.41, -0.1, 0.22], "r²SCAN+rVV10": [-0.84, -0.52, -0.2], "optB88-vdW": [-0.42, -0.1, 0.21]}, "log10_rate_constant_per_s": {"rev-vdW-DF2": [-0.5, 3.0, 5.5], "r²SCAN+rVV10": [-5.0, -0.7, 2.3], "optB88-vdW": [-0.5, 3.0, 5.4], "range": [4.5, 3.7, 3.2]}, "unbound_at_this_structure_or_too_weakly_bound_for_a_rate_in": ["RPBE"]}, "in_rev-vdW-DF2": {"bonded": "C to 1 Si (×2); N to 1 Ni", "bonds_to_the_slab_Å": {"C5–Si(s)": [1.96], "C7–Si(s)": [1.98], "N9–Ni(s)": [2.09]}, "own_bonds_Å": {"C1–C5": 1.54, "C5–C7": 1.53, "C7–N9": 1.52, "N9–C10": 1.48, "N9–C14": 1.48}, "bader_charge_e": -1.11, "bader_charges_e": {"C1": 0.02, "C5": -0.57, "C7": -0.3, "N9": -0.92, "C10": 0.29, "C14": 0.3}, "work_function_eV": {"clean": 5.01, "with_it": 4.04}, "d_band_centre_of_the_bonded_atoms_when_clean_eV": -1.77, "largest_move_of_a_slab_atom_Å": 0.32, "wavenumbers_cm-1": "67 107 136 194 210 232 269 283 295 303 369 447 459 491 535 624 785 895 921 948 997 1001 1056 1065 1079 1134 1155 1160 1199 1255 1309 1350 1378 1407 1415 1419 1424 1426 1437 1452 2874 2879 2884 2893 2937 2940 2955 2981 3001 3019 3032", "poses_and_their_eV_above_it_on_the_structures_mesh": [["C to 1 Si (×2); N to 1 Ni", 0.0], ["C to 1 Si (×2)", 0.0], ["C to 1 Si (×2)", 0.02], ["C to 1 Si (×2); N to 1 Ni", 0.07], ["C to 1 Si (×2); N to 1 Ni", 0.08]], "structure_Å": "C1 0.00 0.00 2.55; H2 0.91 0.62 2.50; H3 -0.25 -0.18 3.61; H4 0.25 -0.98 2.10; C5 -1.18 0.67 1.83; H6 -1.42 1.58 2.40; C7 -2.38 -0.29 1.84; H8 -2.23 -1.04 2.64; N9 -3.73 0.37 2.05; C10 -4.63 -0.61 2.72; H11 -5.65 -0.21 2.74; H12 -4.63 -1.55 2.16; H13 -4.28 -0.80 3.75; C14 -3.72 1.59 2.89; H15 -3.27 1.39 3.88; H16 -4.77 1.91 3.04; H17 -3.20 2.41 2.39; Si(s) -0.61 1.37 0.09; Si(s) -2.76 -1.02 0.04; Ni(s) -4.41 0.65 0.10"}, "run_times": ["a search for a fragment's poses with the learned potential PET-MAD (97 atoms): 924 s on 16 vCPUs (AMD EPYC).", "relaxations with a learned potential, and not DFT (97 atoms): 14 s on one shared H100.", "rev-vdW-DF2 relaxation of a slab, 6 runs (80 to 97 atoms): 40 to 375 s each on 16 vCPUs (AMD EPYC, Intel Xeon).", "rev-vdW-DF2 single point on a slab, with a search for lower electronic states, 4 runs (80 to 97 atoms): 38 to 545 s each on 16 vCPUs (AMD EPYC, Intel Xeon).", "r²SCAN+rVV10 single point on a slab, with a search for lower electronic states, 2 runs (80 to 97 atoms): 162 to 477 s each on 16 vCPUs (AMD EPYC, Intel Xeon).", "optB88-vdW single point on a slab, with a search for lower electronic states, 2 runs (80 to 97 atoms): 35 to 53 s each on 16 vCPUs (AMD EPYC).", "RPBE single point on a slab, with a search for lower electronic states, 2 runs (80 to 97 atoms): 28 to 123 s each on 16 vCPUs (AMD EPYC, Intel Xeon).", "rev-vdW-DF2 force constants of an adsorbate by finite differences in the DFT code, 3 runs (97 atoms): 580 to 744 s each on 16 vCPUs (AMD EPYC, Intel Xeon)."]}